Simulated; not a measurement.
{"formula": "Ti2Rh3Zn", "space_group": "P-3m1", "property": "optical response and colour of a metal", "method": {"name": "r²SCAN", "program": "dft", "known_error": "In our tests on 21 metals, its reflectance near 633 nm missed the measured one by 4 percentage points in the median, but by 19 to 28 in copper, TiN and AuAl₂, and in an earlier test by 38 in VN."}, "notes": ["The spectrum is that of independent particles, without local fields or spin–orbit coupling. The free electrons' damping isn't calculated, but taken as 0.1 eV. The transitions between bands are smeared by 0.1 eV, and their lifetimes, which would smooth peaks and dips, are left out.", "A reflectance is a flat surface's at normal incidence, and the colour is that of its mirror reflection in daylight. They and ε are means over polarisations. The film is free-standing and has that mean ε, and the sunlight is AM1.5G. The sphere is far smaller than the wavelength, and a value for a range is a mean over photon energy. The dip is the lowest clear local minimum from 390 to 750 nm, and its place is only rough.", "The lowest plasmon is taken as the first energy at which ε₁ rises through zero with an ε₂ under 2, or under 5 if that zero is sharp. The strongest peak of energy loss can lie far higher. Over 8 eV ε₁ often grazes zero, so the plasmon can be many eV wide, and another zero could have counted. Its energy hasn't been tested against measurement."], "values": {"unscreened_plasma_energy_of_free_electrons_eV": 2.62, "polarisation_of_plasmon_and_onset": "none, as they are those of the mean ε", "lowest_plasmon_eV": 12.92, "interband_onset_eV": null, "reflectance_percent": {"450 nm": 52, "550 nm": 49, "633 nm": 47, "650 nm": 48}, "permittivity_at_633_nm": {"ε1": 11, "ε2": 19}, "dip_in_reflectance": {"wavelength_nm": 650, "reflectance_percent": 47}, "interband_ε2": {"0.5 eV": 48, "0.75 eV": 28, "1 eV": 27, "1.25 eV": 26, "1.5 eV": 27, "2 eV": 19, "3 eV": 24, "5 eV": 11}, "colour_CIELAB": {"L*": 75, "a*": 0, "b*": -3, "C*": 3}, "sunlight_absorbed_by_an_opaque_piece_percent": 47, "daylight_through_a_10_nm_film_percent": 21, "width_of_hyperbolic_range_eV": 0.0, "absorption_of_a_small_sphere_in_water_um2_per_um3": {"400 to 700 nm": 8.4, "700 to 1350 nm": 4.5}, "mean_interband_ε2_from_800_to_2500_nm": 29}, "structure": {"cell": {"a": 4.31, "c": 10.579}, "sites": [["Ti", "1a", 0, 0, 0], ["Ti", "1b", 0, 0, 0.5], ["Ti", "2d", "1/3", "2/3", 0.1795], ["Rh", "2c", 0, 0, 0.2459], ["Rh", "2d", "1/3", "2/3", 0.4191], ["Rh", "2d", "1/3", "2/3", 0.923], ["Zn", "2d", "1/3", "2/3", 0.6674]], "relaxed_in": "r²SCAN", "starting_structure": "a calculated one from the Alexandria database"}, "ground_state": {"method": "r²SCAN", "program": "dft", "energy_above_hull_meV_per_atom": 16, "magnetic_order": "none"}, "notes_on_the_results": {"notes": ["The mean ε₁ first rises through zero at 0.73 eV, but with an ε₂ of 30 that is too damped to count as a plasmon. The lowest zero that is sharp, or has little loss, is the plasmon at 12.92 eV.", "Up to 8 eV, the mean ε₂ of the transitions between bands has a local peak of 27 at 3.4 eV. It is already over 1 at 0.3 eV, the lowest energy that is looked at, so no onset is given. A clear window, in which it stays under 1 just above the plasmon, is looked for only where the plasmon lies under 5 eV.", "The absorption of a small sphere of it in water has no strong, clear peak between 0.5 and 5 eV, but rises to 44 μm² per μm³ by 5 eV. The sphere's plasmon needs ε₁ near −3.5 and a small ε₂.", "From 3.47 eV to 3.80 eV, ε₁ is negative for one polarisation and positive for another, and that is the widest of several such stretches. But to count as hyperbolic it has to be larger in size than ε₂ in both, and no such range is 0.05 eV wide. Within that stretch it comes nearest at 3.56 eV, where ε is −2.4 + 28i across c and 2.0 + 23i along c."]}, "run_times": {"this_property": ["r²SCAN single point with independent-particle optics (12 atoms, 400 k-points, 192 bands, k·p interpolation between the k-points): 2.4 min on 4 vCPUs (AMD EPYC)."]}}